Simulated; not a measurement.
{"formula": "Co2FeGe", "space_group": "Fm-3m", "property": "relaxed structure and ground state", "method": {"name": "r²SCANh", "program": "dft", "in_general": "The crystal is relaxed with density functional theory in a plane-wave PAW code, using r²SCANh, a hybrid of r²SCAN with a tenth of exact exchange, with spin. DFT starts from a learned potential's guess (PET-MAD or PET-OMat) where that lies near the starting structure, and from the starting structure too where the guess goes far. A few collinear magnetic orders are tried wherever a moment survives, and the relaxation keeps the starting symmetry unless such an order lowers it. All this is at 0 K, for perfectly ordered crystals, without zero-point energy, spin–orbit coupling, a Hubbard U or long-range dispersion forces. Here r²SCAN relaxes each crystal first and searches its magnetic orders. r²SCANh then relaxes it again on a coarser k-mesh, and its energy is corrected to the usual mesh by the change that r²SCAN shows between the two. That leaves an error of about 2 meV per atom in an insulator, and up to 20 in a metal. Where both functionals give a crystal no moments and a gap of over 0.15 eV, and r²SCAN shows that the coarser mesh displaces its structure, that is corrected in the same way.", "caveats": ["In a magnetic alloy or element, r²SCANh has several states of the d orbitals, and one of lower symmetry may lie below this one. In our tests in HSE06 one did in four of eight such metals, by 0.04 to 0.21 eV per atom. Opposed spins can themselves lower the symmetry and reach such a state, so the difference between the two orders may be off by as much.", "The hcp Co that was compared keeps the crystal's symmetry. In our tests in HSE06, a state of its d orbitals with lower symmetry lay up to 0.11 eV per atom below that, though still above fcc Co."]}, "notes": ["In a magnetic alloy or element, r²SCANh has several states of the d orbitals, and one of lower symmetry may lie below this one. In our tests in HSE06 one did in four of eight such metals, by 0.04 to 0.21 eV per atom. Opposed spins can themselves lower the symmetry and reach such a state, so the difference between the two orders may be off by as much.", "r²SCANh began from r²SCAN's result, and ran on a coarser k-mesh. Its energy is corrected to the usual mesh by the change that r²SCAN shows between the two, which in a metal leaves it uncertain by 5 to 20 meV per atom.", "The hcp Co that was compared keeps the crystal's symmetry. In our tests in HSE06, a state of its d orbitals with lower symmetry lay up to 0.11 eV per atom below that, though still above fcc Co."], "structure": {"cell": {"a": 5.696}, "sites": [["Co", "8c", 0.25, 0.25, 0.25], ["Fe", "4a", 0, 0, 0], ["Ge", "4b", 0.5, 0.5, 0.5]], "relaxed_in": "r²SCANh", "starting_structure": "a calculated one from the Materials Project", "before_relaxation": {"space_group": "Fm-3m", "cell": {"a": 5.703}, "sites": [["Co", "8c", 0.25, 0.25, 0.25], ["Fe", "4a", 0, 0, 0], ["Ge", "4b", 0.5, 0.5, 0.5]]}}, "values": {"volume_Å3_per_atom": 11.55, "density_g_per_cm3": 8.85, "formation_energy_eV_per_atom": -0.248, "band_gap_eV": 0.0, "magnetic_order": "ferromagnetic", "net_spin_moment_μB_per_formula_unit": 6.0, "largest_atomic_spin_moment_μB": 3.24}, "notes_on_the_results": {"notes": ["Relaxed Co₂FeGe: space group Fm-3m, 4 atoms in the primitive cell, 11.55 Å³ per atom, 8.85 g/cm³", "Neighbours: Co has 4 Ge at 2.47 Å, 4 Fe at 2.47 Å and 6 Co at 2.85 Å. Fe has 8 Co at 2.47 Å and 6 Ge at 2.85 Å. Ge has 8 Co at 2.47 Å and 6 Fe at 2.85 Å.", "Formation energy: −0.248 eV per atom, from ferromagnetic fcc Co (space group Fm-3m; r²SCANh puts this form 136 meV per atom lower than hcp Co), ferromagnetic bcc Fe (space group Im-3m) and Ge (space group Fd-3m).", "Magnetism: ferromagnetic, with a net moment of 6.00 μB per formula unit (μ₀M = 1.514 T). The moments within atomic spheres, whose radii are about 0.4 of each atom's shortest bond and so grow with it, are Co 1.58, Fe 3.24 μB. r²SCAN searched the magnetic orders from nine collinear starts, and its best with opposed spins was then relaxed in r²SCANh too. In r²SCANh that lies 206 meV per Co or Fe atom above parallel spins, give or take 27 on these k-meshes. In r²SCAN itself, the best order with opposed spins lies 178 meV per Co or Fe atom above parallel spins.", "r²SCAN had relaxed the crystal to 11.59 Å³ per atom.", "Band gap (r²SCANh): none, so it is a metal."]}, "run_times": {"this_calculation": ["r²SCAN single point, 13 runs: from 3 s (4 atoms, 9×9×9 k-mesh, light settings) to 60 s (16 atoms, 216 k-points, spin-polarised, light settings) on 4 vCPUs, summing to 2.4 min.", "r²SCAN single point (16 atoms, 490 k-points, spin-polarised): 15 s on 16 vCPUs (AMD EPYC).", "r²SCAN relaxation, 3 runs (spin-polarised): from 9 s (4 atoms, 9×9×9 k-mesh, 4 steps) to 47 s (4 atoms, 17×17×17 k-mesh, 5 steps) on 4 vCPUs (Intel Xeon), summing to 77 s.", "r²SCAN relaxation (8 atoms, 500 k-points, spin-polarised, 6 steps): 7 s on 16 vCPUs (AMD EPYC).", "r²SCAN relaxation (16 atoms, 210 k-points, spin-polarised, 7 steps): 5 s on one H100 GPU.", "r²SCAN single point, 3 runs (spin-polarised, light settings): from 16 s (4 atoms, 9×9×9 k-mesh) to 4.7 min (8 atoms, 432 k-points) on 4 vCPUs, summing to 6.0 min.", "r²SCANh single point, 6 runs (spin-polarised): from 30 s (4 atoms, 8×8×8 k-mesh) to 1.9 min (8 atoms, 256 k-points) on 16 vCPUs, summing to 5.9 min.", "r²SCANh relaxation, 2 runs (spin-polarised, 4 steps): 1.7 min (4 atoms, 8×8×8 k-mesh) and 8.5 min (8 atoms, 256 k-points) on 16 vCPUs.", "Together these used 5.0 vCPU-hours and 5 s of an H100."]}}